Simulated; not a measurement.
{"formula": "Ni2TiSn", "space_group": "Fm-3m", "property": "relaxed structure and ground state", "method": {"name": "OFR2", "program": "VASP 6.6.1", "in_general": "The crystal is relaxed with density functional theory in VASP, a plane-wave PAW code, using OFR2, a meta-GGA functional that takes the density's Laplacian in place of the orbitals' kinetic energy, with spin. DFT starts from a learned potential's guess (PET-MAD or PET-OMat) where that lies near the starting structure, and from the starting structure too where the guess goes far. A few collinear magnetic orders are tried wherever a moment survives, and the relaxation keeps the starting symmetry unless such an order lowers it. All this is at 0 K, for perfectly ordered crystals, without zero-point energy, spin–orbit coupling, a Hubbard U or long-range dispersion forces. VASP gives the energies, forces and stresses, and our own optimiser moves the atoms and the cell, with the stress corrected for the finite cutoff. In our tests 14 of 17 magnets with up to four atoms gave a result, for 4 to 38 core-hours each, and most larger ones hadn't after three hours on 16 CPUs. Its stress missed its energy's slope by enough to move the volumes of elemental H, Mn and Fe by 4 to 5%, and its forces on Zr were noisy by up to 0.08 eV/Å. Two elements that it doesn't take here converged in it to energies that seem too low by over 0.1 eV per atom, and a compound could do the same.", "caveats": ["In our tests this functional took one or more elements, which it isn't run on, to energies that seem too low by over 0.1 eV per atom. A compound could do the same."]}, "structure": {"cell": {"a": 6.045}, "sites": [["Ni", "8c", 0.25, 0.25, 0.25], ["Ti", "4a", 0, 0, 0], ["Sn", "4b", 0.5, 0.5, 0.5]], "relaxed_in": "OFR2", "starting_structure": "a measured one from the Crystallography Open Database", "before_relaxation": {"space_group": "Fm-3m", "cell": {"a": 6.089}, "sites": [["Ni", "8c", 0.25, 0.25, 0.25], ["Ti", "4a", 0, 0, 0], ["Sn", "4b", 0.5, 0.5, 0.5]]}}, "values": {"volume_Å3_per_atom": 13.81, "density_g_per_cm3": 8.54, "formation_energy_eV_per_atom": -0.438, "band_gap_eV": 0.0, "magnetic_order": "none"}, "measured": ["Measured at an unlisted temperature: a = 6.089 Å (Jeitschko, Metallurgical Transactions 1, 3159, 1970; COD 1538588). The relaxed volume is 2.1% smaller."], "notes_on_the_results": {"notes": ["Relaxed Ni₂TiSn: space group Fm-3m, 4 atoms in the primitive cell, 13.81 Å³ per atom, 8.54 g/cm³", "Neighbours: Ni has 4 Ti at 2.62 Å, 4 Sn at 2.62 Å and 6 Ni at 3.02 Å. Ti has 8 Ni at 2.62 Å and 6 Sn at 3.02 Å. Sn has 8 Ni at 2.62 Å and 6 Ti at 3.02 Å.", "Formation energy: −0.438 eV per atom, from ferromagnetic fcc Ni (space group Fm-3m), hcp Ti (space group P6_3/mmc) and grey Sn (space group Fd-3m).", "Magnetism: no moments. No lower state came from starting with parallel or opposed spins.", "Band gap (OFR2): none, so it is a metal. The density of states at the Fermi level, averaged over about 0.1 eV, is 0.61 per eV per atom."]}, "run_times": {"this_calculation": ["VASP, OFR2 single point, 8 runs (light settings): from 61 s (4 atoms, 5×5×5 k-mesh, spin-polarised) to 6.7 min (8 atoms, 256 k-points, spin-polarised) on 4 vCPUs (AMD EPYC), summing to 20 min.", "The learned potential PET-OMat, finite-difference Hessian to precondition DFT's relaxation, 2 runs (4 atoms): 7 to 10 s each on 4 vCPUs.", "VASP, OFR2 relaxation (4 atoms, 7×7×7 k-mesh, 2 steps): 4.0 min on 4 vCPUs (AMD EPYC).", "VASP, OFR2 relaxation (4 atoms, 2,000 k-points, 3 steps): 6.0 min on 16 vCPUs (AMD EPYC).", "VASP, OFR2 single point with band energies (4 atoms, 9×9×9 k-mesh, bands at 72 k-points): 3.6 min on 4 vCPUs (AMD EPYC).", "Together these used 3.5 vCPU-hours."]}}